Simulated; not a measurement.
{"material": "amorphous SiO₂/largely crystalline HfO₂ with an oxide layer of 75% Zr and 25% Ge", "family": "dipole layers between amorphous silica and largely crystalline hafnia", "design": {"dopant": "Zr", "codopant": "Ge", "share": 25}, "added_cations_1e14_per_cm2": {"Ge": 1.81, "Zr": 5.44}, "method": "Learned potentials made this structure. NEP89 quenched the two films, and PET-MAD relaxed them, and then, with every mass set to 25 u, melted the middle of the stack at 5000 K, held it at 3200 K for 4.5 ps, cooled it to 1400 K in 9 ps and then to 100 K, and relaxed it. r²SCAN at 500 eV (PAW, Γ point, dipole correction) then relaxed it for up to 12 steps, towards 0.12 eV/Å. Atoms tagged 0 stayed where the potentials put them, and those tagged 2 moved as one body. The undoped stacks' and crystalline oxides' values were calculated beforehand in the DFT code, with the same PAW files. A threshold shift is the vacuum step of a blank, which is the same stack with a layer of HfO₂, less this stack's.", "check_against_measurements": "This method missed its check: for six elements, differences between mean shifts were 0.32 V off, where 0.25 was allowed and predicting no change gives 0.44. That supports a large change's direction, and not its size. The other quantities are unchecked. No measured shift was compared for Ge. No measured shift was compared for Zr.", "limits": "There is no silicon channel, gate metal or fixed charge, and the layer was put at the interface by hand. The potentials have no explicit long-range electrostatics. PET-MAD's energies favour large dipoles more than r²SCAN's do, so it probably exaggerates differences between layers. The slab's free faces can set its gap. The melt's height is fixed by an assumed volume for each oxide, which the added thickness mostly repeats.", "note": "This is one small glass. Its step scatters from glass to glass by 0.6 to 1.2 V, depending on the layer, so only the mean of many is a prediction. A state's shares are as the DFT code divides it among the atoms, and another division would give other shares.", "zero_of_the_shifts": "The blank only adds HfO₂ to HfO₂, which should shift nothing, yet its vacuum step lies 0.26 ± 0.05 V from that of the stack with no layer, for an unknown cause. So the zero of these shifts is unsure by about that much, and those from the blank were mostly more negative than the measured ones. This layer's mean shift is negative from the blank and positive from the stack with no layer, so the calculation doesn't show which way it moves a threshold.", "threshold_shift_of_all_cells_V": {"mean": -0.097, "standard_error": 0.07, "cells": 127, "mean_from_the_stack_with_no_layer": 0.168}, "r2SCAN": {"vacuum_step_hafnia_less_silica_eV": -2.084, "slab_gap_eV": 4.306, "highest_filled_state_shares": {"Si": 0.03, "O": 0.95, "Hf": 0.0, "Zr": 0.02, "Ge": 0.0}, "lowest_empty_state_shares": {"Si": 0.0, "O": 0.4, "Hf": 0.59, "Zr": 0.01, "Ge": 0.0}, "threshold_shift_V": 0.665, "largest_force_left_eV_per_angstrom": 0.109, "dopants": {"Ge": {"effective_coordination_number": 3.92, "oxygen_bond_angstrom": 1.755, "share_of_its_oxygens_on_Si": 0.12, "share_of_its_oxygens_on_Hf": 0.38}, "Zr": {"effective_coordination_number": 5.0, "oxygen_bond_angstrom": 2.078, "share_of_its_oxygens_on_Si": 0.24, "share_of_its_oxygens_on_Hf": 0.59}}, "Si_O_Si_bridges": 44, "oxygens_on_one_Si": 8, "O_O_bonds": 0}, "structure_from_the_learned_potentials": {"cell_angstrom": [10.5, 10.5, 29.0], "elements": "Si O O Si Si Si Si O O Si Si O Si O O O O O O Si O O Si O O O O Si O Si O Si O O O O O O Si O O O Si O Si O Si Si O Si O Si Si O O Si O O O O O O O Si O Si O O O O O O O O O Hf Hf Hf O O O Hf O Hf O Hf O Hf Hf Hf O O O Hf O O Hf Hf O O Hf Hf O O O Hf O O Hf O O Hf O O O O O Hf Hf O O Hf O O Hf O O Hf Hf O O O O O O O O O O O Hf O O O O Zr Zr Zr O O O Zr O O O Zr O O O O O Ge O Zr O Ge O O", "tags": "000110000011010101110110011001011111011101001111100011011110010010101010121212222212222122112112112121211122111211212122112212222111211211211122111111111111111111111111", "positions_angstrom": [[0.76, 0.581, 5.84], [4.452, 4.374, 8.006], [8.65, 3.185, 6.729], [3.848, 3.479, 12.103], [10.031, 5.072, 10.316], [4.683, 7.5, 6.54], [5.706, 1.906, 5.932], [0.191, 9.733, 6.547], [2.17, 0.05, 5.188], [8.631, 1.666, 6.14], [6.226, 6.812, 10.563], [4.65, 6.791, 10.193], [9.533, 9.768, 7.689], [2.842, 10.234, 14.858], [4.379, 6.017, 5.927], [0.8, 4.371, 11.106], [1.183, 1.844, 6.765], [1.64, 0.458, 10.823], [8.922, 5.057, 11.474], [8.052, 1.308, 11.941], [5.341, 3.475, 5.668], [5.685, 10.075, 9.224], [7.599, 4.415, 12.172], [3.704, 10.429, 7.443], [3.813, 7.754, 7.895], [4.249, 10.041, 11.38], [10.444, 6.635, 10.037], [9.352, 4.511, 7.333], [2.787, 3.875, 6.029], [1.284, 5.059, 12.512], [4.206, 8.718, 5.549], [1.562, 10.087, 15.797], [10.261, 10.008, 9.117], [7.695, 4.307, 13.795], [0.118, 10.157, 15.087], [6.84, 0.37, 11.432], [7.197, 1.58, 5.39], [6.379, 8.325, 11.195], [3.255, 4.295, 9.117], [6.527, 5.544, 11.546], [8.646, 0.603, 7.382], [3.891, 3.946, 10.552], [1.56, 3.396, 6.977], [2.054, 3.38, 8.522], [3.347, 7.149, 9.319], [4.011, 5.206, 16.902], [0.933, 7.569, 10.945], [3.223, 0.77, 11.004], [2.249, 8.063, 10.092], [7.62, 7.162, 7.688], [9.89, 1.242, 5.147], [4.726, 0.668, 8.473], [5.79, 9.803, 10.843], [3.409, 1.92, 12.121], [8.622, 8.436, 7.685], [0.128, 10.356, 10.66], [7.142, 6.772, 9.204], [3.818, 1.371, 9.6], [5.082, 3.791, 13.08], [9.582, 4.357, 8.929], [0.354, 4.46, 6.698], [0.166, 8.913, 11.431], [4.675, 0.869, 5.213], [4.265, 4.461, 6.382], [9.477, 0.85, 11.25], [3.661, 10.243, 5.817], [2.561, 5.756, 9.126], [8.454, 5.859, 7.104], [2.708, 4.377, 12.893], [5.608, 1.663, 7.55], [7.608, 2.847, 11.626], [6.298, 7.531, 6.801], [2.287, 1.484, 19.768], [6.531, 1.628, 23.851], [7.189, 10.366, 18.163], [5.093, 1.627, 22.325], [7.631, 3.292, 15.683], [10.348, 5.122, 22.321], [6.205, 10.376, 22.038], [8.976, 5.121, 23.789], [3.679, 6.882, 21.846], [10.343, 1.626, 22.322], [1.172, 5.523, 16.398], [5.09, 8.628, 22.331], [3.677, 10.38, 21.843], [7.678, 10.375, 23.423], [8.937, 3.366, 21.838], [3.399, 6.808, 19.832], [7.681, 6.874, 23.423], [7.681, 3.371, 23.421], [9.987, 6.866, 18.239], [6.254, 7.266, 14.28], [3.72, 8.632, 23.803], [3.402, 3.36, 19.726], [7.428, 5.195, 19.68], [8.931, 6.876, 21.838], [6.076, 8.628, 18.311], [8.684, 10.377, 19.685], [1.279, 8.627, 23.85], [10.014, 5.128, 20.176], [2.428, 6.876, 23.428], [8.613, 3.468, 19.665], [6.214, 3.375, 22.03], [10.069, 1.577, 20.144], [2.049, 6.823, 18.31], [3.614, 10.458, 19.734], [0.964, 3.374, 22.03], [6.536, 5.123, 23.851], [0.705, 8.493, 18.495], [10.146, 10.276, 18.219], [3.374, 6.336, 14.702], [2.43, 3.374, 23.424], [4.889, 8.451, 16.399], [2.238, 5.092, 20.033], [0.957, 6.876, 22.037], [4.828, 3.277, 18.33], [0.955, 10.377, 22.037], [8.632, 6.809, 19.726], [2.426, 10.378, 23.427], [8.972, 8.626, 23.793], [6.261, 4.907, 15.952], [6.165, 1.698, 18.331], [3.721, 1.627, 23.799], [3.686, 3.373, 21.842], [5.799, 5.084, 18.116], [6.206, 6.877, 22.039], [1.284, 5.124, 23.85], [10.342, 8.627, 22.323], [5.097, 5.124, 22.326], [0.319, 4.756, 13.773], [7.329, 3.452, 17.894], [4.881, 1.578, 20.195], [8.927, 10.377, 21.836], [4.75, 5.138, 20.118], [2.322, 8.869, 19.658], [6.532, 8.626, 23.853], [4.718, 6.991, 18.36], [7.554, 8.513, 19.758], [1.279, 1.63, 23.852], [7.591, 1.698, 19.824], [0.848, 5.07, 18.461], [10.034, 3.416, 18.252], [3.725, 5.125, 23.795], [8.971, 1.621, 23.796], [5.459, 10.406, 14.455], [8.745, 0.142, 15.207], [3.232, 7.015, 16.496], [4.192, 0.97, 15.76], [7.552, 8.971, 15.697], [10.051, 8.61, 20.217], [8.919, 1.81, 16.157], [7.672, 6.624, 15.608], [3.613, 2.757, 15.301], [8.235, 1.047, 13.542], [1.388, 6.661, 12.223], [0.757, 1.744, 18.401], [4.559, 0.259, 17.896], [7.159, 6.92, 17.627], [1.646, 8.648, 16.606], [2.014, 3.397, 18.204], [6.138, 1.886, 16.207], [10.382, 5.568, 15.251], [1.822, 0.767, 16.921], [4.313, 4.567, 14.876], [8.947, 4.848, 16.066], [5.881, 8.833, 14.956], [4.915, 8.802, 20.088], [9.512, 7.056, 14.942]]}, "structure_after_r2SCAN": {"cell_angstrom": [10.5, 10.5, 29.0], "elements": "Si O O Si Si Si Si O O Si Si O Si O O O O O O Si O O Si O O O O Si O Si O Si O O O O O O Si O O O Si O Si O Si Si O Si O Si Si O O Si O O O O O O O Si O Si O O O O O O O O O Hf Hf Hf O O O Hf O Hf O Hf O Hf Hf Hf O O O Hf O O Hf Hf O O Hf Hf O O O Hf O O Hf O O Hf O O O O O Hf Hf O O Hf O O Hf O O Hf Hf O O O O O O O O O O O Hf O O O O Zr Zr Zr O O O Zr O O O Zr O O O O O Ge O Zr O Ge O O", "tags": "000110000011010101110110011001011111011101001111100011011110010010101010121212222212222122112112112121211122111211212122112212222111211211211122111111111111111111111111", "positions_angstrom": [[0.76, 0.581, 5.84], [4.452, 4.374, 8.006], [8.65, 3.185, 6.729], [3.815, 3.53, 12.06], [10.032, 5.155, 10.244], [4.683, 7.5, 6.54], [5.706, 1.906, 5.932], [0.191, 9.733, 6.547], [2.17, 0.05, 5.188], [8.631, 1.666, 6.14], [6.191, 6.884, 10.52], [4.606, 6.879, 10.215], [9.533, 9.768, 7.689], [2.688, 10.722, 14.438], [4.379, 6.017, 5.927], [0.777, 4.427, 11.032], [1.183, 1.844, 6.765], [1.633, 0.481, 10.826], [8.895, 5.201, 11.361], [8.037, 1.403, 11.933], [5.341, 3.475, 5.668], [5.691, 10.085, 9.212], [7.584, 4.493, 11.99], [3.704, 10.429, 7.443], [3.813, 7.754, 7.895], [4.268, 10.084, 11.387], [10.447, 6.704, 9.934], [9.352, 4.511, 7.333], [2.787, 3.875, 6.029], [1.246, 5.138, 12.415], [4.206, 8.718, 5.549], [1.412, 10.576, 15.378], [10.227, 10.06, 9.128], [7.686, 4.448, 13.595], [-0.057, 10.609, 14.725], [6.858, 0.424, 11.411], [7.197, 1.58, 5.39], [6.405, 8.381, 11.151], [3.242, 4.318, 9.093], [6.468, 5.582, 11.448], [8.646, 0.603, 7.382], [3.884, 3.973, 10.519], [1.56, 3.396, 6.977], [2.054, 3.38, 8.522], [3.318, 7.184, 9.309], [3.81, 5.714, 16.574], [0.9, 7.646, 10.87], [3.215, 0.794, 11.004], [2.218, 8.131, 10.032], [7.62, 7.162, 7.688], [9.89, 1.242, 5.147], [4.726, 0.668, 8.473], [5.807, 9.856, 10.826], [3.373, 1.976, 12.11], [8.622, 8.436, 7.685], [0.104, 10.412, 10.668], [7.116, 6.789, 9.184], [3.822, 1.38, 9.601], [5.045, 3.889, 13.018], [9.582, 4.357, 8.929], [0.354, 4.46, 6.698], [0.126, 8.957, 11.408], [4.675, 0.869, 5.213], [4.265, 4.461, 6.382], [9.482, 0.91, 11.311], [3.661, 10.243, 5.817], [2.551, 5.78, 9.121], [8.454, 5.859, 7.104], [2.671, 4.47, 12.817], [5.608, 1.663, 7.55], [7.623, 2.923, 11.482], [6.298, 7.531, 6.801], [2.044, 2.017, 19.247], [6.292, 2.183, 23.393], [7.05, 10.923, 17.686], [4.854, 2.182, 21.868], [7.539, 3.71, 15.453], [10.109, 5.677, 21.863], [5.966, 10.931, 21.581], [8.737, 5.676, 23.332], [3.44, 7.437, 21.388], [10.104, 2.181, 21.865], [1.004, 6.119, 15.994], [4.851, 9.183, 21.873], [3.438, 10.935, 21.385], [7.439, 10.93, 22.966], [8.698, 3.922, 21.38], [3.184, 7.366, 19.378], [7.442, 7.429, 22.966], [7.442, 3.926, 22.964], [9.759, 7.429, 17.769], [6.162, 7.688, 13.923], [3.48, 9.187, 23.345], [3.145, 3.88, 19.249], [7.201, 5.719, 19.346], [8.692, 7.432, 21.381], [5.85, 9.192, 17.878], [8.479, 10.9, 19.226], [1.04, 9.182, 23.393], [9.785, 5.726, 19.739], [2.189, 7.432, 22.97], [8.389, 4.007, 19.268], [5.975, 3.93, 21.572], [9.864, 2.068, 19.636], [1.831, 7.37, 17.896], [3.348, 10.987, 19.288], [0.725, 3.929, 21.572], [6.298, 5.678, 23.393], [0.493, 9.018, 18.028], [9.83, 10.728, 17.625], [3.288, 6.709, 14.304], [2.191, 3.929, 22.967], [4.675, 8.926, 15.935], [2.021, 5.622, 19.584], [0.718, 7.431, 21.58], [4.625, 3.787, 17.92], [0.716, 10.932, 21.579], [8.381, 7.357, 19.25], [2.187, 10.933, 22.969], [8.732, 9.182, 23.336], [6.125, 5.371, 15.621], [5.952, 2.215, 17.993], [3.482, 2.182, 23.342], [3.447, 3.928, 21.384], [5.596, 5.619, 17.772], [5.967, 7.432, 21.582], [1.045, 5.679, 23.393], [10.103, 9.182, 21.865], [4.858, 5.679, 21.869], [0.226, 4.875, 13.641], [7.108, 3.964, 17.59], [4.632, 2.099, 19.754], [8.688, 10.932, 21.379], [4.518, 5.678, 19.674], [2.082, 9.403, 19.237], [6.292, 9.181, 23.396], [4.526, 7.554, 17.944], [7.315, 9.082, 19.331], [1.04, 2.185, 23.394], [7.369, 2.207, 19.464], [0.632, 5.627, 18.041], [9.812, 4.016, 17.88], [3.486, 5.68, 23.338], [8.732, 2.176, 23.338], [5.376, 10.839, 14.058], [8.646, 0.566, 15.32], [3.016, 7.492, 16.029], [4.108, 1.354, 15.36], [7.355, 9.348, 15.492], [9.832, 9.184, 19.747], [8.946, 2.367, 16.048], [7.53, 7.093, 15.3], [3.473, 3.155, 15.172], [8.108, 1.287, 13.565], [1.352, 6.733, 12.142], [0.485, 2.311, 17.86], [4.422, 0.668, 17.492], [6.979, 7.393, 17.337], [1.507, 9.136, 16.175], [1.767, 3.94, 17.723], [6.055, 2.314, 15.874], [10.194, 5.983, 14.874], [1.635, 1.218, 16.54], [4.187, 4.933, 14.634], [8.792, 5.366, 15.81], [5.763, 9.26, 14.559], [4.687, 9.358, 19.656], [9.314, 7.424, 14.428]]}, "run_times": ["melt and quench of 2 cells with the learned potential PET-MAD, 64 runs (168 atoms): 2,061 to 4,903 s each on 4 vCPUs (AMD EPYC, Intel Xeon).", "r²SCAN relaxation, 128 runs (168 atoms): 101 to 600 s each on 16 vCPUs (AMD EPYC, Intel Xeon).", "HSE06 single point, 4 runs (168 atoms): 434 to 776 s each on 16 vCPUs (AMD EPYC, Intel Xeon)."]}